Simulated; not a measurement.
{"formula": "Sr8Al7", "space_group": "P2_13", "property": "magnetic moments under pressure", "method": {"name": "r²SCAN, from cells of slightly less and more volume with the shape and atoms relaxed, at 0 K", "program": "dft", "known_error": "In our tests of r²SCAN on three strongly magnetic metals, the net moment's fall with pressure was within 12% of the measured one in two of them, but three times too small in YFe₂, and in 29 crystals whose d ln m/d ln V was 1 or more, another meta-GGA found no magnetic order in half, and typically differed by a factor of two in the rest."}, "caution": "Some of these results are doubtful; see the notes after them.", "values": {"log_moment_slope_with_log_volume": -0.14, "hydrostatic_bulk_modulus_GPa": 29.3}, "structure": {"cell": {"a": 12.759}, "sites": [["Sr", "4a", 0.065, 0.065, 0.065], ["Sr", "4a", 0.4366, 0.4366, 0.4366], ["Sr", "12b", 0.0467, 0.7719, 0.6877], ["Sr", "12b", 0.051, 0.7554, 0.1919], ["Al", "4a", 0.8193, 0.8193, 0.8193], ["Al", "12b", 0.0004, 0.3314, 0.0629], ["Al", "12b", 0.0052, 0.3263, 0.5583]], "relaxed_in": "r²SCAN", "starting_structure": "a calculated one from the Materials Project"}, "ground_state": {"method": "r²SCAN", "program": "dft", "energy_above_hull_meV_per_atom": 0, "magnetic_order": "ferromagnetic", "kind_of_order_is_decided_in_this_method": false}, "notes_on_the_results": {"notes": ["With 2% less and more volume (steps of 0.02 in ln V), and the shape and atoms relaxed, in the same magnetic order, the pressure changes by +0.61 and −0.56 GPa, which is a bulk modulus of 29.3 GPa.", "The integral of the spin density's size, which is 0.21 μB per atom, changes by +0.25% when squeezed and by −0.29% when stretched, so d ln m/d ln V is −0.14. The net moment changes by +0.011 and −0.013 μB per formula unit.", "Its elastic constants didn't settle whether the structure is mechanically stable, and these results are for it with its symmetry kept.", "The remaining notes are on the crystal's structure and ground state.", "The magnetic order is undecided, since a rougher run with opposed spins, which are slight within the atomic spheres, ended near or below parallel spins and wasn't followed up. DFT often gives a metal weak moments that the real one lacks, so this one's may not be real."]}, "run_times": {"this_property": ["r²SCAN relaxation in a fixed cell, 3 runs (60 atoms, 54 k-points, spin-polarised): from 4.9 min (3 steps) to 5.4 min (4 steps) on 16 vCPUs (AMD EPYC), summing to 15 min."]}}